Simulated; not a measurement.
{"series": "Ions by the loss of X from MoCp(CO)3X, in the gas", "what_changes": "the ligand X", "about": "These values are gathered from the members' own records, and the series may have further members that aren't given here. A pair of members is compared in the methods that have both. The methods disagree on it if two put it in opposite orders, each by more than any stated margin, and it's otherwise too close to tell if one is within that margin. Signs are counted likewise. A percentage is null where the mean size is within the margin. Agreement between methods doesn't show that they're right.", "quantities": [{"quantity": "the threshold at 0 K of dissociative attachment, with the electron on what is lost, in eV", "methods_and_checks": ["A threshold is the least energy that an electron has to bring for the parts at rest, with no barrier or resonance calculated, and a negative one means that the step gives out energy. Single points in PySCF, in a triple-zeta basis with diffuse functions (quadruple zeta for CCSD(T)), on ωB97X-D3(BJ) structures, with a shared spin–orbit shift and, unless the value is vertical, zero-point energy. A member may never have been made. Each ion has the lowest form that any start reached. Other isomers weren't searched for, and may lie lower. Thresholds of attachment aren't checked against measurements."], "members": [{"member": "e⁻ + MoCpH(CO)3 → MoCp(CO)3 + H⁻ (X = H)", "ωB97M-V": 2.08, "PBE0-D3(BJ)": 2.19, "r²SCAN-D4": 2.11, "B2GP-PLYP-D3(BJ)": 2.3}, {"member": "e⁻ + MoCpMe(CO)3 → MoCp(CO)3 + CH3⁻ (X = Me)", "ωB97M-V": 1.88, "PBE0-D3(BJ)": 1.94, "r²SCAN-D4": 1.86, "B2GP-PLYP-D3(BJ)": 2.01}, {"member": "e⁻ + MoCpCl(CO)3 → MoCp(CO)3 + Cl⁻ (X = Cl)", "ωB97M-V": -0.4, "PBE0-D3(BJ)": -0.44, "r²SCAN-D4": -0.48, "B2GP-PLYP-D3(BJ)": -0.38}], "agreement": {"margin": 0.05, "all methods": {"on_each_member's_sign": {"agree": 3, "disagree": 0}, "on_each_pair's_order": {"agree": 3, "disagree": 0}}, "PBE0-D3(BJ) against ωB97M-V": {"on_each_member's_sign": {"agree": 3, "disagree": 0}, "on_each_pair's_order": {"agree": 3, "disagree": 0}, "mean_difference": 0.0433, "mean_absolute_difference_as_percent_of_the_mean_size": 4.8, "mean_absolute_difference_in_changes_between_members_as_percent_of_their_mean_size": 6.0}, "r²SCAN-D4 against ωB97M-V": {"on_each_member's_sign": {"agree": 3, "disagree": 0}, "on_each_pair's_order": {"agree": 3, "disagree": 0}, "mean_difference": -0.0233, "mean_absolute_difference_as_percent_of_the_mean_size": 3.0, "mean_absolute_difference_in_changes_between_members_as_percent_of_their_mean_size": 4.4}, "B2GP-PLYP-D3(BJ) against ωB97M-V": {"on_each_member's_sign": {"agree": 3, "disagree": 0}, "on_each_pair's_order": {"agree": 3, "disagree": 0}, "mean_difference": 0.123, "mean_absolute_difference_as_percent_of_the_mean_size": 8.5, "mean_absolute_difference_in_changes_between_members_as_percent_of_their_mean_size": 8.1}}}, {"quantity": "the threshold at 0 K of dissociative ionisation, in eV", "methods_and_checks": ["A threshold is the least energy that an electron has to bring for the parts at rest, with no barrier or resonance calculated, and a negative one means that the step gives out energy. Single points in PySCF, in a triple-zeta basis with diffuse functions (quadruple zeta for CCSD(T)), on ωB97X-D3(BJ) structures, with a shared spin–orbit shift and, unless the value is vertical, zero-point energy. A member may never have been made. Each ion has the lowest form that any start reached. Other isomers weren't searched for, and may lie lower. The check that follows covers only the members that are marked as within it. On 16 measured thresholds of dissociative ionisation (of halomethanes, three hydrides and three carbonyls), ωB97M-V is off by a mean of 0.25 eV (2.1%), which passes the limit of 3% that was set beforehand, as do its trends."], "members": [{"member": "e⁻ + MoCpH(CO)3 → MoCp(CO)3⁺ + H + 2 e⁻ (X = H)", "ωB97M-V": 9.98, "PBE0-D3(BJ)": 10.13, "r²SCAN-D4": 10.25, "B2GP-PLYP-D3(BJ)": 10.15}, {"member": "e⁻ + MoCpMe(CO)3 → MoCp(CO)3⁺ + CH3 + 2 e⁻ (X = Me)", "ωB97M-V": 9.07, "PBE0-D3(BJ)": 9.22, "r²SCAN-D4": 9.2, "B2GP-PLYP-D3(BJ)": 9.3}, {"member": "e⁻ + MoCpCl(CO)3 → MoCp(CO)3⁺ + Cl + 2 e⁻ (X = Cl)", "ωB97M-V": 10.32, "PBE0-D3(BJ)": 10.44, "r²SCAN-D4": 10.56, "B2GP-PLYP-D3(BJ)": 10.47}], "agreement": {"margin": 0.05, "all methods": {"on_each_member's_sign": {"agree": 3, "disagree": 0}, "on_each_pair's_order": {"agree": 3, "disagree": 0}}, "PBE0-D3(BJ) against ωB97M-V": {"on_each_member's_sign": {"agree": 3, "disagree": 0}, "on_each_pair's_order": {"agree": 3, "disagree": 0}, "mean_difference": 0.14, "mean_absolute_difference_as_percent_of_the_mean_size": 1.4, "mean_absolute_difference_in_changes_between_members_as_percent_of_their_mean_size": 2.4}, "r²SCAN-D4 against ωB97M-V": {"on_each_member's_sign": {"agree": 3, "disagree": 0}, "on_each_pair's_order": {"agree": 3, "disagree": 0}, "mean_difference": 0.213, "mean_absolute_difference_as_percent_of_the_mean_size": 2.2, "mean_absolute_difference_in_changes_between_members_as_percent_of_their_mean_size": 11.2}, "B2GP-PLYP-D3(BJ) against ωB97M-V": {"on_each_member's_sign": {"agree": 3, "disagree": 0}, "on_each_pair's_order": {"agree": 3, "disagree": 0}, "mean_difference": 0.183, "mean_absolute_difference_as_percent_of_the_mean_size": 1.9, "mean_absolute_difference_in_changes_between_members_as_percent_of_their_mean_size": 6.4}}}, {"quantity": "the threshold at 0 K of dissociative attachment, with the electron on what remains, in eV", "methods_and_checks": ["A threshold is the least energy that an electron has to bring for the parts at rest, with no barrier or resonance calculated, and a negative one means that the step gives out energy. Single points in PySCF, in a triple-zeta basis with diffuse functions (quadruple zeta for CCSD(T)), on ωB97X-D3(BJ) structures, with a shared spin–orbit shift and, unless the value is vertical, zero-point energy. A member may never have been made. Each ion has the lowest form that any start reached. Other isomers weren't searched for, and may lie lower. Thresholds of attachment aren't checked against measurements."], "members": [{"member": "e⁻ + MoCpH(CO)3 → MoCp(CO)3⁻ + H (X = H)", "ωB97M-V": 0.52, "PBE0-D3(BJ)": 0.28, "r²SCAN-D4": 0.18, "B2GP-PLYP-D3(BJ)": 0.1}, {"member": "e⁻ + MoCpMe(CO)3 → MoCp(CO)3⁻ + CH3 (X = Me)", "ωB97M-V": -0.39, "PBE0-D3(BJ)": -0.63, "r²SCAN-D4": -0.88, "B2GP-PLYP-D3(BJ)": -0.75}, {"member": "e⁻ + MoCpCl(CO)3 → MoCp(CO)3⁻ + Cl (X = Cl)", "ωB97M-V": 0.86, "PBE0-D3(BJ)": 0.58, "r²SCAN-D4": 0.49, "B2GP-PLYP-D3(BJ)": 0.42}], "agreement": {"margin": 0.05, "all methods": {"on_each_member's_sign": {"agree": 3, "disagree": 0}, "on_each_pair's_order": {"agree": 3, "disagree": 0}}, "PBE0-D3(BJ) against ωB97M-V": {"on_each_member's_sign": {"agree": 3, "disagree": 0}, "on_each_pair's_order": {"agree": 3, "disagree": 0}, "mean_difference": -0.253, "mean_absolute_difference_as_percent_of_the_mean_size": 42.9, "mean_absolute_difference_in_changes_between_members_as_percent_of_their_mean_size": 3.2}, "r²SCAN-D4 against ωB97M-V": {"on_each_member's_sign": {"agree": 3, "disagree": 0}, "on_each_pair's_order": {"agree": 3, "disagree": 0}, "mean_difference": -0.4, "mean_absolute_difference_as_percent_of_the_mean_size": 67.8, "mean_absolute_difference_in_changes_between_members_as_percent_of_their_mean_size": 12.0}, "B2GP-PLYP-D3(BJ) against ωB97M-V": {"on_each_member's_sign": {"agree": 3, "disagree": 0}, "on_each_pair's_order": {"agree": 3, "disagree": 0}, "mean_difference": -0.407, "mean_absolute_difference_as_percent_of_the_mean_size": 68.9, "mean_absolute_difference_in_changes_between_members_as_percent_of_their_mean_size": 6.4}}}]}